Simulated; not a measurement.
{"formula": "Li4AgCl6", "space_group": "Cc", "property": "relaxed structure and formation energy", "method": {"name": "r²SCAN", "program": "dft", "known_error": "On oxides and halides in our tests, it missed measured formation enthalpies by 0.07 eV per atom and volumes by 1% on average. Its competing phases and elements may have used any of our builds. Put on one zero, their energies agreed within 0.13 meV per atom in nine of ten, but about one magnetic run in fifty ended in another state."}, "notes": ["The hull is built from a list of measured and predicted phases of these elements, in the same method. Most of those were relaxed by a learned potential and then loosely by DFT, which in a few left the potential's cell as it was.", "In our tests the cohesive energies of 22 transition metals missed by 0.4 eV per atom on average, and a compound carries its elements' errors in proportion.", "A label such as Li1 counts that element's sites, in the structure's order.", "The formation energy is relative to bcc Li, fcc Ag and Cl₂ molecules.", "Our list of phases has no other structure of this formula, so none was compared.", "r²SCAN can choose the wrong magnetic order, or give one to a crystal that really has none."], "caution": "Some of these results are doubtful; see the notes after them.", "values": {"formation_energy_eV_per_atom": -1.613, "energy_above_hull_meV_per_atom": 38, "cohesive_energy_eV_per_atom": 3.16, "band_gap_eV": 0.65, "gap_is_direct": false, "least_direct_gap_eV": 0.75, "density_g_per_cm3": 2.46, "volume_Å3_per_atom": 21.37, "magnetic_order": "antiferromagnetic", "kind_of_order_is_decided_in_this_method": true, "net_moment_μB_per_formula_unit": 0.0, "dimensions_of_bonding": 3, "is_polar": true, "nearest_neighbours_Å": {"Li–Cl": 2.28, "Ag–Cl": 2.43}, "neighbours": {"Li1": "4 Cl at 2.28 to 2.42 Å [LiCl₄ tetrahedron, angles 93 to 121°]", "Li2": "4 Cl at 2.32 to 2.46 Å [LiCl₄, with angles of 96 to 129°]", "Li3": "5 Cl (4 at 2.39 to 2.51 and 1 at 2.81 Å) [LiCl₅ square pyramid]", "Li4": "5 Cl at 2.41 to 2.65 Å [LiCl₅ square pyramid]", "Ag": "6 Cl (4 at 2.43 to 2.52 and 2 at 2.85 to 3.10 Å) [AgCl₆ octahedron, uneven bonds, angles 83 to 96°]", "Cl1": "3 Li (1 at 2.28, 1 at 2.39 and 1 at 2.41 Å) and 1 Ag at 2.85 Å", "Cl2": "4 Li at 2.32 to 2.57 Å and 1 Ag at 3.10 Å", "Cl3 and Cl4": "3 Li at 2.36 to 2.65 Å and 1 Ag at 2.49 to 2.50 Å", "Cl5": "3 Li (1 at 2.40, 1 at 2.46 and 1 at 2.81 Å) and 1 Ag at 2.52 Å", "Cl6": "1 Ag at 2.43 Å and 2 Li at 2.43 and 2.45 Å"}, "shortest_distances_of_other_pairs_Å": {"Li–Ag": 3.38, "Li–Li": 3.42}, "lowest_mixture_of_other_formulas": [{"formula": "LiCl", "space_group": "Fm-3m", "share_of_atoms": 0.727, "formation_energy_eV_per_atom": -2.071, "structure_is_from": "the Materials Project"}, {"formula": "Ag3Cl5", "space_group": "C2/m", "share_of_atoms": 0.242, "formation_energy_eV_per_atom": -0.584, "structure_is_by_analogy": true}, {"formula": "Cl2", "space_group": "Cmce", "share_of_atoms": 0.03, "formation_energy_eV_per_atom": -0.108, "structure_is_from": "the Materials Project"}], "energy_above_that_mixture_meV_per_atom": 38}, "structure": {"cell": {"a": 10.794, "b": 6.894, "c": 12.66, "beta": 93.66}, "sites": [["Li", "4a", 0, 0.0241, 0], ["Li", "4a", 0.1496, 0.4631, 0.4984], ["Li", "4a", 0.1671, 0.1911, 0.7297], ["Li", "4a", 0.3498, 0.3009, 0.222], ["Ag", "4a", 0.5023, 0.1661, 0.7075], ["Cl", "4a", 0.0118, 0.0236, 0.8207], ["Cl", "4a", 0.0074, 0.2773, 0.5847], ["Cl", "4a", 0.1604, 0.2257, 0.0847], ["Cl", "4a", 0.1784, 0.4849, 0.3157], ["Cl", "4a", 0.3362, 0.3088, 0.582], ["Cl", "4a", 0.3452, 0.0158, 0.8092]], "relaxed_in": "r²SCAN", "before_relaxation": {"source": "a calculated one from the Alexandria database", "space_group": "Cc", "cell": {"a": 10.909, "b": 7.121, "c": 12.857, "beta": 95.19}, "sites": [["Li", "4a", 0, 0.0297, 0], ["Li", "4a", 0.1425, 0.4523, 0.4982], ["Li", "4a", 0.1551, 0.1965, 0.7388], ["Li", "4a", 0.3452, 0.2957, 0.2193], ["Ag", "4a", 0.4962, 0.1662, 0.7035], ["Cl", "4a", 0.0031, 0.0238, 0.8205], ["Cl", "4a", 0.0078, 0.2644, 0.5859], ["Cl", "4a", 0.1562, 0.2429, 0.0828], ["Cl", "4a", 0.1705, 0.4821, 0.316], ["Cl", "4a", 0.3362, 0.3069, 0.5734], ["Cl", "4a", 0.3375, 0.0187, 0.8002]]}}, "notes_on_the_results": {"notes": ["DFT reaches this structure both by itself and after a learned potential has taken the relaxation's first steps. No distortion of lower symmetry was looked for, except any that an order of spins or orbitals brings, so the crystal may be unstable against one.", "Through its 4 to 5 Cl, each Li shares edges with 0 to 2 Li and 1 to 2 Ag, and corners with 6 to 9 Li (Li–Cl–Li 97 to 162°) and 1 to 2 Ag. Through its 6 Cl, Ag shares edges with 6 Li, and corners with 6 Li.", "The band gap is indirect, from Γ to the zone-boundary point k = (0.5, 0.5, −0.5). The least direct gap lies at the zone-boundary point k = (1, 0, −0.5). Here k is in the reciprocal axes of the conventional cell.", "Without a U, the gap in r²SCAN of a compound with moments on an open d shell can be several times too narrow."]}, "run_times": {"relaxation_and_ground_state": ["The learned potential PET-MAD, first guess at the structure, which DFT may not use (22 atoms): 10 s on 4 vCPUs (AMD EPYC).", "r²SCAN single point, 3 runs (22 atoms, 24 k-points): from 19 s (light settings) to 37 s (spin-polarised) on 4 vCPUs (Intel Xeon), summing to 89 s.", "r²SCAN single point, 17 runs (spin-polarised): from 9 s (22 atoms, 30 k-points, light settings) to 78 s (88 atoms, 9 k-points, light settings) on 16 vCPUs, summing to 7.1 min.", "r²SCAN relaxation, 2 runs (22 atoms, spin-polarised, 5 steps): 13 s (24 k-points) and 17 s (42 k-points) on 16 vCPUs (AMD EPYC).", "r²SCAN single point with band energies, 2 runs (22 atoms, 96 k-points, spin-polarised): 91 s (bands at 88 k-points) and 1.9 min (bands at 178 k-points) on 16 vCPUs (Intel Xeon).", "Together these used 3.1 vCPU-hours."]}}